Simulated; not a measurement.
{"title": "Diffusion of Ge through TiB₂, by Ti vacancies", "series": ["Ge in conducting borides, oxides and phosphides, on a metal's site", "Guests in TiB₂, on the Ti site"], "method": "Plane-wave PAW DFT in our DFT code, in a neutral periodic cell of the ideal crystal, of fixed size, at 0 K, with no zero-point energy or spin–orbit coupling. The learned potential PET-OMat-S 1.0 proposed starting structures, and gives none of the values. r²SCAN relaxed them with quicker settings: a 2×2×2 k-mesh, a smearing of 0.2 eV, coarser grids, larger cores for a host's late metals, and plane waves that fade out around 390 eV. r²SCAN's energies are single points at those structures, on a 6×6×5 mesh (interpolated from a coarser one) with that cutoff at 390 eV and a search for lower electronic and magnetic states, and are extrapolated from a smearing of 0.1 eV to none. PBEsol, RPBE and optB86b-vdW gave single points on the coarse mesh, with spin only where r²SCAN has moments and with those structures stretched to each one's own lattice, and take r²SCAN's correction for the mesh.", "search": "The potential found 18 forms and tried 112 paths between them. r²SCAN then made 21 relaxations, screened the saddles that could matter by single points, and made 10 climbing-image elastic bands, from bent starts. No saddle's vibrations were calculated. The search allows one vacancy, within 5.5 Å of the guest, and at most one host atom on a wrong site, so it leaves out clusters of vacancies. This is diffusion through the perfect lattice, while in a real film grain boundaries are often much faster.", "definitions": "The migration barrier is the highest saddle of the lowest path found on which the guest can travel without end, over the defect's lowest form. The pair has to travel as a whole, so the vacancy must also get round the guest, or leave it and come back. A binding energy is positive where the two attract. The activation energies are the highest saddle over the lone guest on its site, with and without the cost of making the vacancy, and hold at low temperature while few guests are paired. But where a vacancy costs less than the binding energy, most guests on these sites are paired in equilibrium, so the one with equilibrium vacancies counts from the pair, and equals the migration barrier. Clusters aren't allowed for. A guest that prefers another sort of site has to pay that difference too. A removed host atom goes to a reservoir at either of two limits. Each is where the host meets that pure element (hexagonal close-packed Ti; α-rhombohedral B) or, if that comes first, where the other element's vacancies cost nothing. Each method has its own limits, which are named as in r²SCAN. These are outer bounds, which ignore antisites, the host's other compounds and any that the guest would form. A relaxation volume is by how much the defect would swell the crystal at a fixed shape (which the bulk modulus also assumes), and directions are on the conventional cell's three axes.", "known_errors": "Against measurements, the main method's activation energies with equilibrium vacancies, taken at a pure element's chemical potential or midway between the two and not at these records' narrower limits, were 51% off on average (2.25 eV, and at worst 101% too high, for Mo in MoSi₂) for 10 cases in TiC, ZrC, NbC, NiAl, MoSi₂, TiSi₂, CoSi₂ and TiN, and 9 were too high. That misses our mark for the values. The other functionals erred alike. The cell's size and the search's limits explain a part. The rest, which wasn't tested, is probably that real samples are off stoichiometry, and diffuse by clusters of defects or along boundaries. So diffusion in a real film may be many decades faster. The barrier wasn't checked apart from the other terms. In tests, a final mesh 1.6 times as dense moved 9 barriers by 0.01 eV on average (0.4% of their size, and 0.03 eV at most), and 21 vacancies' formation energies by 0.03 eV on average (1.4% of their size, and 0.13 eV at most). Cells of twice the size moved 14 barriers by 0.09 eV on average (3.0% of their size, and 0.39 eV at most), and 12 vacancies' formation energies by 0.07 eV on average (2.3% of their size, and 0.29 eV at most). VASP in our DFT code's place moved 7 barriers by 0.01 eV on average (0.3% of their size, and 0.02 eV at most), and 4 vacancies' formation energies by 0.01 eV on average (0.3% of their size, and 0.02 eV at most). The search can miss a lower path or form. Of 53 routes that a test searched again, twice as hard and with other potentials, 4 ended with a saddle or a resting form over 0.1 eV lower, and 2 with one that much higher, by up to 23% of the barrier. Binding energies are less sure in proportion. The denser mesh moved 7 of them by 0.03 eV on average (9% of their size, and 0.06 eV at most), and the larger cells moved 10 by 0.04 eV (10%, and 0.14 eV at most).", "host": {"name": "TiB₂", "structure": "AlB₂ type", "space_group": "P6/mmm (191)", "r²SCAN lattice constants, Å": [3.025, 3.025, 3.222], "r²SCAN bulk modulus, GPa": 263, "supercell": "192 sites, at least 12.1 Å from their images", "formation energy, eV per atom": {"r²SCAN": -1.12, "PBEsol": -1.13, "RPBE": -1.04, "optB86b-vdW": -1.1}, "r²SCAN mean Bader charges, e": {"Ti": 1.54, "B": -0.77}, "r²SCAN chemical potentials, in eV from the pure elements'": {"Ti-rich": {"Ti": 0.0, "B": -1.68}, "B-rich": {"Ti": -3.36, "B": 0.0}}}, "values": {"migration barrier, eV": {"r²SCAN": 4.91, "PBEsol": 4.91, "RPBE": 4.54, "optB86b-vdW": 4.74}, "vacancy's formation energy, eV": {"against pure Ti": {"r²SCAN": 5.19, "PBEsol": 5.6, "RPBE": 4.92, "optB86b-vdW": 5.27}, "Ti-rich": {"r²SCAN": 5.19, "PBEsol": 5.6, "RPBE": 4.92, "optB86b-vdW": 5.27}, "B-rich": {"r²SCAN": 1.82, "PBEsol": 2.21, "RPBE": 1.81, "optB86b-vdW": 1.98}}, "activation energy with equilibrium vacancies, eV": {"Ti-rich": {"r²SCAN": 9.18, "PBEsol": 9.9, "RPBE": 8.86, "optB86b-vdW": 9.35}, "B-rich": {"r²SCAN": 5.82, "PBEsol": 6.51, "RPBE": 5.75, "optB86b-vdW": 6.06}}, "binding energy of the lowest pair, eV": {"r²SCAN": 0.92, "PBEsol": 0.61, "RPBE": 0.6, "optB86b-vdW": 0.66}, "activation energy at a fixed concentration of vacancies, eV": {"r²SCAN": 3.99, "PBEsol": 4.3, "RPBE": 3.94, "optB86b-vdW": 4.08}, "r²SCAN binding energy of a pair 5.24 Å apart, partly with the quicker settings, eV": 0.06, "the path's highest hop that moves the guest": {"in which": "an atom of Ti moves 2.98 Å and the guest moves 1.51 Å", "its top over the lowest pair, eV": {"r²SCAN": 4.91, "PBEsol": 4.91, "RPBE": 4.54, "optB86b-vdW": 4.74}}, "directions": "That barrier is for travel within the (0 0 1) plane or any equivalent. A vacancy that goes further than 5.5 Å from the guest wasn't tried, and might open more directions at that barrier.", "migration barrier in all three dimensions (an upper bound), eV": {"r²SCAN": 8.53, "PBEsol": 8.44, "RPBE": 8.0, "optB86b-vdW": 8.29}, "agreement": "r²SCAN, PBEsol, RPBE and optB86b-vdW put the migration barrier from 4.54 to 4.91 eV, a spread of 8% of r²SCAN's value."}, "rates": {"about": "Each is log₁₀ of a rate in s⁻¹, as ν exp(−E/kT) with that functional's energy. ν is 6.3 THz, the frequency in a sine-shaped well of the limiting hop's r²SCAN height, length and mass. That leaves out the entropy and the number of equivalent hops, which can add two or more decades, and an error of 0.1 eV is 0.75 decades at 400 °C.", "one pair's passages over the highest saddle": {"100 °C": {"r²SCAN": -53.5, "PBEsol": -53.6, "RPBE": -48.5, "optB86b-vdW": -51.2}, "400 °C": {"r²SCAN": -24.0, "PBEsol": -24.0, "RPBE": -21.2, "optB86b-vdW": -22.7}, "800 °C": {"r²SCAN": -10.3, "PBEsol": -10.3, "RPBE": -8.5, "optB86b-vdW": -9.5}}}, "the lowest form, in r²SCAN": {"form": "The guest lies off the sites, 1.51 Å from the nearest. Empty sites: Ti (1.5 Å from the guest), Ti (1.5 Å from the guest).", "guest's nearest atoms' distances, Å": {"B": [2.0, 2.0, 2.0, 2.0], "Ti": [2.59, 2.59]}, "guest's Bader charge, e": 0.46, "guest's Bader volume, Å³": 13.2, "guest's moment, μB": 0.0, "relaxation volume, Å³": 3.7, "atoms around the guest (x y z from it, Å)": "B 0.00 0.91 -1.78; B 0.00 -0.91 -1.78; B 0.00 0.91 1.78; B 0.00 -0.91 1.78; Ti 0.00 2.59 0.00; Ti 0.00 -2.59 0.00; B -1.52 1.74 -1.65; B -1.52 -1.74 1.65; B -1.52 -1.74 -1.65; B -1.52 1.74 1.65; B 1.53 1.74 -1.65; B 1.53 1.74 1.65; B 1.53 -1.74 1.65; B 1.53 -1.74 -1.65"}, "the highest saddle, in r²SCAN": {"on a hop in which": "an atom of Ti moves 2.98 Å and the guest moves 1.51 Å", "guest's nearest atoms' distances, Å": {"B": [2.19, 2.19, 2.32, 2.32, 2.33, 2.33, 2.59, 2.59, 2.59, 2.59], "Ti": [2.41, 2.7, 2.7]}, "guest's Bader charge, e": 0.47, "guest's Bader volume, Å³": 11.6, "guest's moment, μB": 0.0, "relaxation volume, Å³": 7.8, "atoms around the guest (x y z from it, Å)": "B 1.19 0.68 1.71; B 1.19 0.68 -1.71; B -0.35 1.55 1.70; B -0.35 1.55 -1.70; B 1.17 -1.08 1.70; B 1.17 -1.08 -1.70; Ti -2.08 -1.22 0.00; B -1.86 0.63 -1.68; B -1.86 0.63 1.68; B -0.38 -1.93 1.69; B -0.38 -1.93 -1.69; Ti 1.18 2.43 0.00; Ti 2.70 -0.20 0.00; B -1.86 -1.08 2.00; B -1.86 -1.08 -2.00; Ti -1.85 2.35 0.00; Ti 1.11 -2.79 0.00; Ti -0.31 -0.19 -3.32; Ti -0.31 -0.19 3.32"}, "path": {"about": "Energies here are r²SCAN's with the quicker settings, over form A, which is the lowest with the final ones. These hops can be repeated without end, and each round advances the guest by 1.51 Å along [1 1 0] on average.", "forms": {"A": {"energy, eV": 0.0, "form": "The guest lies off the sites, 1.51 Å from the nearest. Empty sites: Ti (1.5 Å from the guest), Ti (1.5 Å from the guest)."}}, "hops": [{"from": "A", "to": "A", "in which": "an atom of Ti moves 2.98 Å and the guest moves 1.51 Å", "top, eV": 4.82}]}, "run_times": ["r²SCAN relaxation of the perfect supercell, in our DFT code (192 atoms): 76 s on 16 vCPUs (AMD EPYC).", "r²SCAN single points at the full cutoff, on the fine mesh with a search for lower electronic states, and on the coarse mesh, in our DFT code, 2 runs (191 to 192 atoms): 804 to 831 s each on 16 vCPUs (AMD EPYC, Intel Xeon).", "single points in PBEsol, RPBE, optB86b-vdW, in our DFT code, 2 runs (191 to 192 atoms): 163 to 170 s each on 8 vCPUs (AMD EPYC).", "relaxations of a reference crystal or molecule in each functional, in our DFT code, 8 runs (2 to 36 atoms): 6 to 49 s each on 8 vCPUs (AMD EPYC).", "a search for forms and paths with the learned potential PET-OMat-S 1.0, which only proposes structures (191 atoms): 2,215 s on 8 vCPUs (AMD EPYC).", "a stretch of the search for the lowest path, which is many r²SCAN relaxations and elastic bands, in our DFT code (191 atoms): 335 s on one H100.", "r²SCAN single points at the full cutoff, on the fine mesh with a search for lower electronic states, and on the coarse mesh, in our DFT code, 4 runs (191 to 192 atoms): 33 to 45 s each on one H100.", "single points in PBEsol, RPBE, optB86b-vdW, in our DFT code, 2 runs (191 to 192 atoms): 10 to 19 s each on one H100.", "a search for single sites' forms with the learned potential PET-OMat-S 1.0, which only proposes structures, 2 runs (191 to 192 atoms): 85 to 612 s each on 4 vCPUs (AMD EPYC).", "r²SCAN relaxations of one site, in our DFT code, 2 runs (191 to 192 atoms): 74 to 134 s each on 8 vCPUs (AMD EPYC, AMD EPYC 9755)."]}